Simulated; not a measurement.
{"formula": "Li2FePuO6", "space_group": "R3", "property": "band gap", "method": {"name": "HSE06, without phonons or spin–orbit coupling", "program": "dft", "known_error": "We have no test on such magnets, and in our tests on four magnetic dioxides of actinides HSE06 missed the measured gap by 0.3 eV on average."}, "notes": ["The least direct gap is taken within one spin.", "Spin–orbit coupling, which is left out, splits a partly filled f shell, and may change this gap markedly.", "Coordinates of k are in the reciprocal axes of the conventional cell.", "The remaining notes are on the crystal's structure and ground state.", "A partly filled 5f shell has several states in r²SCAN, and a calculation can end in one that is up to 0.1 eV per atom above the lowest, with another gap and another ranking of the magnetic orders.", "r²SCAN puts the filled 5f levels of plutonium too high and the empty ones too low, so the real gap may be much wider than r²SCAN's, as it was by 1.5 to 2 eV in our tests of three dioxides.", "r²SCAN+U can choose the wrong magnetic order, or give one to a crystal that really has none."], "caution": "The crystal's structure or ground state is in some doubt; see the notes after the results.", "values": {"band_gap_eV": 2.27, "gap_type": "indirect", "valence_top_at": "zone-boundary point k = (0, 0.5, 1)", "conduction_bottom_at": "zone-boundary point k = (0, 0, 1.5)", "least_direct_gap_eV": 2.37, "least_direct_gap_at": "zone-boundary point k = (0, 0, 1.5)", "band_gap_with_spin_orbit_eV": null, "sizes_of_the_largest_moments_within_atomic_spheres_μB": {"Fe": 3.98, "Pu": 1.57}}, "structure": {"cell": {"a": 5.169, "c": 13.836}, "sites": [["Li", "3a", 0, 0, 0], ["Li", "3a", 0, 0, 0.4909], ["Fe", "3a", 0, 0, 0.21], ["Pu", "3a", 0, 0, 0.7071], ["O", "9b", 0.041, 0.3433, 0.286], ["O", "9b", 0.044, 0.6991, 0.7853]], "relaxed_in": "r²SCAN+U (U = 2.5 eV on Fe)", "starting_structure": "a calculated one from the Alexandria database"}, "ground_state": {"method": "r²SCAN+U", "program": "dft", "energy_above_hull_meV_per_atom": 41, "band_gap_eV": 1.33, "band_gap_with_spin_orbit_eV": 1.29, "magnetic_order": "ferromagnetic"}, "notes_on_the_results": {"notes": ["Both edges belong to the majority spin.", "HSE06 with spin–orbit coupling isn't set up here for magnets. The change that the coupling makes in r²SCAN+U would leave a gap of 2.23 eV, but what it does to this partly filled shell there needn't hold in HSE06.", "The remaining notes are on the crystal's structure and ground state.", "The ground state's moments on plutonium are the spins alone, without the orbital moments that spin–orbit coupling brings. The real moments on plutonium, and their order, may be quite different, or they may vanish."]}, "run_times": {"this_property": ["HSE06 single point with band energies, 2 runs (10 atoms, 4×4×4 k-mesh, bands at 2 k-points, spin-polarised): 72 to 80 s each on 16 vCPUs (Intel Xeon).", "PBEsol+U single point, 2 runs (10 atoms, 3×3×3 k-mesh, spin-polarised): 9 to 11 s each on 4 vCPUs (Intel Xeon).", "PBEsol+U search for the lowest filling of the orbitals (10 atoms, 3×3×3 k-mesh, spin-polarised, light settings): 72 s on 4 vCPUs (Intel Xeon).", "Together these used 47 vCPU-minutes."]}}